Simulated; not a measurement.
{"formula": "Zr2Ni2AlSb", "space_group": "I-42d", "property": "electric field gradients and quadrupole couplings", "method": {"name": "r²SCAN", "program": "our DFT code", "known_error": "In our tests on 74 crystals, 83 quadrupole couplings of various elements lay typically 10% from the measured ones, and within 25% four times in five, though small ones can be far off."}, "notes": ["The gradients are for atoms at rest. Vzz is the tensor's principal value of largest size. A coupling is the size of eQVzz/h, for the isotope's tabulated quadrupole moment Q (Stone, IAEA, INDC(NDS)-0833, 2021).", "Spin–orbit coupling is left out, which can move the gradients at and beside Sb. In our tests it moved some heavy elements' by next to nothing, and Bi's in Bi₂Se₃ by over half.", "The gradient at Ni is less sure than the known error says. In our repeats of gradients over 0.3 × 10²¹ V/m² that passed our other checks, our DFT code's and VASP's sizes differed by over a quarter at 17 of 48 sites of Ni and 12 of 44 of Ir, against 4% of all others.", "The remaining notes are on the crystal's structure and ground state.", "In an intermetallic compound, boride, carbide or silicide of a transition metal, the gap in r²SCAN can be too wide as well as too narrow."], "caution": "Some of these results are doubtful; see the notes after them.", "structure": {"cell": {"a": 6.022, "c": 12.049}, "sites": [["Zr", "8c", 0, 0, 0.244], ["Ni", "8d", 0.2454, 0.25, 0.125], ["Al", "4a", 0, 0, 0], ["Sb", "4b", 0, 0, 0.5]], "relaxed_in": "r²SCAN", "starting_structure": "a calculated one from the Open Quantum Materials Database"}, "values": {"sites": {"Zr": {"Vzz_1e21_V_per_m2": -3.12, "asymmetry": 0.9, "isotope": "91Zr", "quadrupole_coupling_size_MHz": 13.3, "highest_NQR_line_MHz": 3.57}, "Ni": {"Vzz_1e21_V_per_m2": -3.71, "asymmetry": 0.94, "isotope": "61Ni", "quadrupole_coupling_size_MHz": 14.5, "highest_NQR_line_MHz": 8.27}, "Al": {"Vzz_1e21_V_per_m2": -0.29, "asymmetry": 0.0, "isotope": "27Al", "quadrupole_coupling_size_MHz": 1.04, "highest_NQR_line_MHz": 0.312}, "Sb": {"Vzz_1e21_V_per_m2": 2.78, "asymmetry": 0.0, "Vzz_axis": "along c", "isotope": "121Sb", "quadrupole_coupling_size_MHz": 36.5, "highest_NQR_line_MHz": 11.0}}}, "ground_state": {"method": "r²SCAN", "program": "our DFT code", "energy_above_hull_meV_per_atom": 0, "magnetic_order": "none"}, "notes_on_the_results": {"notes": ["By Löwdin's projections, Sb's p orbital along the axis of Vzz holds 1.27 electrons, and the two across it 1.27 each on average. These counts move charge from anions to cations, so they compare only between sites with like neighbours, and to about 0.03 electron. In our tests an imbalance of under 0.2 electron followed the gradient poorly.", "Where the asymmetry is near 1, Vzz's sign and axis say little."]}, "run_times": {"this_property": ["Our DFT code, r²SCAN single point with electric field gradients (12 atoms, 200 k-points): 16 s on 4 vCPUs (AMD EPYC).", "Our DFT code, r²SCAN single point (12 atoms, 200 k-points): 25 s on 4 vCPUs (AMD EPYC).", "Together these used 2.7 vCPU-minutes."]}}